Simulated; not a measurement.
{"material": "amorphous SiO₂/largely crystalline HfO₂ with an oxide layer of 75% Ta and 25% Ce", "family": "dipole layers between amorphous silica and largely crystalline hafnia", "design": {"dopant": "Ce", "codopant": "Ta", "share": 75}, "added_cations_1e14_per_cm2": {"Ce": 1.81, "Ta": 5.44}, "method": "Learned potentials made this structure. NEP89 quenched the two films, and PET-MAD relaxed them, and then, with every mass set to 25 u, melted the middle of the stack at 5000 K, held it at 3200 K for 4.5 ps, cooled it to 1400 K in 9 ps and then to 100 K, and relaxed it. r²SCAN at 500 eV (PAW, Γ point, dipole correction) then relaxed it for up to 12 steps, towards 0.12 eV/Å. Atoms tagged 0 stayed where the potentials put them, and those tagged 2 moved as one body. The undoped stacks' and crystalline oxides' values were calculated beforehand in the DFT code, with the same PAW files. A threshold shift is the vacuum step of a blank, which is the same stack with a layer of HfO₂, less this stack's.", "check_against_measurements": "This method missed its check: for six elements, differences between mean shifts were 0.32 V off, where 0.25 was allowed and predicting no change gives 0.44. That supports a large change's direction, and not its size. The other quantities are unchecked. No measured shift was compared for Ce.", "limits": "There is no silicon channel, gate metal or fixed charge, and the layer was put at the interface by hand. The potentials have no explicit long-range electrostatics. PET-MAD's energies favour large dipoles more than r²SCAN's do, so it probably exaggerates differences between layers. The slab's free faces can set its gap. The melt's height is fixed by an assumed volume for each oxide, which the added thickness mostly repeats.", "note": "This is one small glass. Its step scatters from glass to glass by 0.6 to 1.2 V, depending on the layer, so only the mean of many is a prediction. A state's shares are as the DFT code divides it among the atoms, and another division would give other shares.", "zero_of_the_shifts": "The blank only adds HfO₂ to HfO₂, which should shift nothing, yet its vacuum step lies 0.26 ± 0.05 V from that of the stack with no layer, for an unknown cause. So the zero of these shifts is unsure by about that much, and those from the blank were mostly more negative than the measured ones.", "threshold_shift_of_all_cells_V": {"mean": -0.377, "standard_error": 0.063, "cells": 125, "mean_from_the_stack_with_no_layer": -0.113}, "r2SCAN": {"vacuum_step_hafnia_less_silica_eV": 0.659, "slab_gap_eV": 1.882, "highest_filled_state_shares": {"O": 0.94, "Si": 0.0, "Hf": 0.04, "Ce": 0.01, "Ta": 0.0}, "lowest_empty_state_shares": {"O": 0.04, "Si": 0.0, "Hf": 0.0, "Ce": 0.96, "Ta": 0.01}, "threshold_shift_V": -2.208, "largest_force_left_eV_per_angstrom": 0.119, "dopants": {"Ce": {"effective_coordination_number": 4.79, "oxygen_bond_angstrom": 2.228, "share_of_its_oxygens_on_Si": 0.18, "share_of_its_oxygens_on_Hf": 0.36}, "Ta": {"effective_coordination_number": 4.92, "oxygen_bond_angstrom": 1.94, "share_of_its_oxygens_on_Si": 0.31, "share_of_its_oxygens_on_Hf": 0.35}}, "Si_O_Si_bridges": 43, "oxygens_on_one_Si": 9, "O_O_bonds": 0}, "structure_from_the_learned_potentials": {"cell_angstrom": [10.5, 10.5, 30.0], "elements": "O O Si O O O O O O O Si O O O Si Si O O Si Si O O Si Si O O Si O Si Si O Si Si Si Si Si O Si Si O Si O Si O O O O O Si O O O O O O Si O O O O O O O Si O O Si O O O O O Hf O O Hf O O O O O Hf Hf Hf O Hf O O O O Hf O O O Hf O O Hf Hf O O O O O O O Hf O O O Hf Hf Hf O O O O O O O O Hf O O O Hf Hf Hf O Hf O Hf O O Hf O O O O Hf Hf Hf O O O O O Ce O Ta Ta Ta O O Ta O O O O O O O O Ta O O Ta O O Ce O", "tags": "010111010010110100001001011111000111000000000101000011110111110111111000211212212211112222212211112211211212211121122121221121121222211211221221111111111111111111111111111", "positions_angstrom": [[8.918, 8.432, 8.517], [2.602, 0.581, 12.06], [9.775, 1.052, 7.283], [8.072, 10.277, 10.289], [9.625, 8.183, 10.946], [5.71, 9.234, 12.733], [4.837, 8.443, 8.115], [10.122, 6.632, 12.979], [6.283, 1.078, 8.73], [0.777, 1.049, 6.696], [6.641, 8.038, 12.173], [5.702, 6.305, 5.686], [1.116, 9.949, 10.277], [4.777, 6.566, 10.08], [7.134, 6.383, 6.558], [2.472, 9.704, 11.203], [3.78, 4.45, 5.431], [2.109, 9.531, 5.571], [1.842, 8.138, 6.412], [5.511, 2.351, 8.085], [8.556, 4.24, 17.181], [2.535, 3.349, 7.385], [4.111, 5.93, 6.082], [8.006, 4.06, 10.603], [6.579, 3.515, 7.862], [2.539, 8.424, 12.156], [0.684, 0.979, 9.984], [4.359, 4.519, 11.801], [9.652, 8.133, 12.576], [8.438, 8.672, 10.013], [4.159, 5.885, 7.706], [8.142, 3.76, 7.584], [2.794, 3.078, 8.954], [1.483, 1.69, 12.537], [2.726, 4.429, 11.682], [9.238, 5.3, 13.393], [8.94, 2.442, 6.983], [2.239, 0.499, 6.269], [9.228, 8.556, 6.926], [8.087, 7.658, 6.157], [5.133, 6.892, 8.549], [8.111, 5.044, 6.559], [3.501, 2.99, 6.12], [4.367, 2.756, 9.154], [4.866, 2.257, 6.61], [0.287, 1.695, 11.374], [2.849, 6.98, 5.763], [6.58, 4.763, 10.518], [3.508, 9.333, 8.444], [3.264, 0.193, 7.55], [6.653, 6.576, 8.101], [2.259, 8.384, 7.981], [7.034, 8.072, 10.57], [2.194, 5.787, 12.347], [2.192, 3.136, 12.492], [5.255, 9.313, 14.335], [0.204, 7.961, 6.469], [2.416, 4.217, 10.06], [7.695, 2.394, 10.721], [5.934, 6.59, 12.392], [4.08, 8.177, 14.471], [0.877, 1.26, 13.951], [8.663, 4.085, 9.095], [7.437, 1.119, 9.855], [3.614, 9.643, 10.022], [8.742, 4.656, 11.898], [5.392, 5.591, 11.222], [1.888, 1.79, 9.304], [9.944, 4.104, 14.158], [9.102, 10.183, 6.674], [2.8, 1.732, 5.338], [9.939, 0.973, 8.903], [10.325, 7.917, 24.235], [6.862, 4.908, 18.88], [2.234, 10.191, 15.699], [6.824, 2.669, 24.238], [10.204, 2.32, 18.798], [1.577, 3.962, 24.61], [3.324, 1.194, 22.848], [3.304, 4.527, 18.821], [10.323, 9.168, 22.652], [3.324, 2.668, 24.236], [5.305, 1.003, 19.015], [10.375, 8.903, 20.484], [10.205, 10.315, 19.044], [8.65, 6.363, 19.173], [8.575, 1.523, 24.662], [3.324, 6.445, 22.85], [6.826, 6.444, 22.85], [8.573, 9.212, 24.61], [8.575, 5.332, 23.137], [8.595, 10.315, 21.058], [10.325, 6.446, 22.846], [1.573, 1.521, 24.66], [1.448, 1.033, 19.12], [5.338, 2.44, 20.606], [3.419, 1.472, 19.629], [10.334, 3.683, 20.501], [3.325, 7.918, 24.237], [5.074, 1.522, 24.661], [1.524, 10.337, 21.035], [8.652, 7.811, 20.642], [10.324, 1.195, 22.849], [8.595, 2.533, 20.851], [5.022, 9.906, 20.758], [5.075, 6.772, 24.662], [5.059, 6.023, 18.81], [6.824, 9.167, 22.653], [10.324, 3.919, 22.655], [8.148, 5.988, 14.447], [6.924, 8.957, 20.539], [8.664, 1.083, 19.436], [6.826, 7.917, 24.237], [1.503, 7.728, 20.913], [6.512, 8.708, 15.204], [5.07, 3.963, 24.61], [8.571, 3.964, 24.612], [1.634, 5.005, 20.999], [6.825, 1.195, 22.85], [7.401, 2.665, 15.704], [8.577, 6.771, 24.662], [5.074, 0.082, 23.137], [10.424, 7.503, 18.946], [1.496, 2.54, 20.599], [3.324, 3.918, 22.652], [3.41, 3.395, 20.527], [6.878, 3.749, 20.56], [1.573, 0.082, 23.134], [5.075, 4.991, 20.905], [5.074, 5.332, 23.137], [5.074, 9.212, 24.61], [8.573, 0.083, 23.137], [6.824, 3.917, 22.654], [4.391, 10.32, 17.538], [3.092, 8.99, 20.535], [1.572, 9.212, 24.608], [7.115, 2.36, 18.733], [8.532, 5.114, 20.959], [3.324, 9.166, 22.653], [10.324, 2.668, 24.238], [1.558, 6.289, 19.389], [1.574, 5.332, 23.137], [1.573, 6.772, 24.662], [7.028, 10.301, 19.031], [3.06, 5.725, 14.943], [5.145, 2.124, 17.306], [4.739, 0.248, 14.813], [3.22, 8.378, 17.057], [10.337, 5.091, 19.104], [8.023, 7.599, 15.532], [6.701, 3.532, 17.139], [2.601, 7.176, 13.709], [9.489, 8.665, 15.448], [6.448, 7.302, 19.614], [0.482, 10.064, 14.944], [3.517, 2.987, 15.557], [2.191, 1.583, 17.352], [1.25, 4.038, 16.522], [10.006, 0.682, 16.027], [1.388, 7.971, 14.776], [8.063, 7.055, 17.271], [2.27, 6.381, 17.417], [2.253, 9.51, 18.776], [2.978, 4.638, 16.485], [5.151, 4.76, 16.96], [3.567, 7.261, 19.581], [3.678, 1.213, 16.245], [4.915, 7.372, 17.296], [10.414, 9.42, 13.12], [9.818, 3.002, 16.054], [8.045, 8.199, 12.989]]}, "structure_after_r2SCAN": {"cell_angstrom": [10.5, 10.5, 30.0], "elements": "O O Si O O O O O O O Si O O O Si Si O O Si Si O O Si Si O O Si O Si Si O Si Si Si Si Si O Si Si O Si O Si O O O O O Si O O O O O O Si O O O O O O O Si O O Si O O O O O Hf O O Hf O O O O O Hf Hf Hf O Hf O O O O Hf O O O Hf O O Hf Hf O O O O O O O Hf O O O Hf Hf Hf O O O O O O O O Hf O O O Hf Hf Hf O Hf O Hf O O Hf O O O O Hf Hf Hf O O O O O Ce O Ta Ta Ta O O Ta O O O O O O O O Ta O O Ta O O Ce O", "tags": "010111010010110100001001011111000111000000000101000011110111110111111000211212212211112222212211112211211212211121122121221121121222211211221221111111111111111111111111111", "positions_angstrom": [[8.918, 8.432, 8.517], [2.525, 0.516, 12.064], [9.775, 1.052, 7.283], [8.047, 10.214, 10.29], [9.643, 8.09, 10.898], [5.695, 9.124, 12.549], [4.837, 8.443, 8.115], [10.108, 6.527, 12.936], [6.283, 1.078, 8.73], [0.777, 1.049, 6.696], [6.648, 7.919, 12.081], [5.702, 6.305, 5.686], [1.103, 9.928, 10.216], [4.768, 6.526, 10.066], [7.134, 6.383, 6.558], [2.432, 9.659, 11.176], [3.78, 4.45, 5.431], [2.109, 9.531, 5.571], [1.842, 8.138, 6.412], [5.511, 2.351, 8.085], [8.503, 4.018, 16.925], [2.535, 3.349, 7.385], [4.111, 5.93, 6.082], [7.964, 4.01, 10.578], [6.579, 3.515, 7.862], [2.482, 8.332, 12.045], [0.684, 0.967, 9.973], [4.281, 4.494, 11.788], [9.646, 8.015, 12.524], [8.444, 8.617, 10.01], [4.159, 5.885, 7.706], [8.142, 3.76, 7.584], [2.794, 3.078, 8.954], [1.415, 1.632, 12.545], [2.656, 4.363, 11.642], [9.222, 5.19, 13.34], [8.94, 2.442, 6.983], [2.239, 0.499, 6.269], [9.228, 8.556, 6.926], [8.087, 7.658, 6.157], [5.133, 6.892, 8.549], [8.111, 5.044, 6.559], [3.501, 2.99, 6.12], [4.367, 2.756, 9.154], [4.866, 2.257, 6.61], [0.246, 1.651, 11.359], [2.849, 6.98, 5.763], [6.499, 4.632, 10.463], [3.508, 9.333, 8.444], [3.264, 0.193, 7.55], [6.653, 6.576, 8.101], [2.259, 8.384, 7.981], [7.048, 7.958, 10.488], [2.036, 5.714, 12.2], [2.147, 3.066, 12.448], [5.216, 9.192, 14.136], [0.204, 7.961, 6.469], [2.379, 4.214, 10.016], [7.705, 2.345, 10.708], [5.967, 6.472, 12.34], [4.06, 8.042, 14.271], [0.773, 1.19, 13.942], [8.663, 4.085, 9.095], [7.403, 1.058, 9.888], [3.604, 9.652, 10.013], [8.69, 4.635, 11.839], [5.358, 5.505, 11.188], [1.896, 1.782, 9.301], [9.956, 3.985, 14.037], [9.102, 10.183, 6.674], [2.8, 1.732, 5.338], [9.939, 0.973, 8.903], [10.295, 7.421, 23.91], [6.805, 4.482, 18.593], [2.22, 9.97, 15.445], [6.794, 2.173, 23.912], [10.16, 1.926, 18.463], [1.548, 3.466, 24.284], [3.295, 0.698, 22.522], [3.292, 4.13, 18.446], [10.293, 8.672, 22.326], [3.295, 2.172, 23.91], [5.287, 0.594, 18.708], [10.338, 8.462, 20.168], [10.204, 9.892, 18.733], [8.646, 5.913, 18.875], [8.545, 1.027, 24.336], [3.295, 5.948, 22.524], [6.796, 5.948, 22.524], [8.543, 8.716, 24.284], [8.545, 4.835, 22.811], [8.573, 9.855, 20.715], [10.296, 5.95, 22.52], [1.544, 1.025, 24.334], [1.423, 0.627, 18.82], [5.321, 1.989, 20.294], [3.395, 1.061, 19.315], [10.3, 3.234, 20.183], [3.295, 7.422, 23.911], [5.044, 1.026, 24.336], [1.496, 9.884, 20.708], [8.621, 7.36, 20.316], [10.294, 0.699, 22.523], [8.567, 2.061, 20.519], [4.997, 9.487, 20.438], [5.045, 6.276, 24.336], [5.041, 5.644, 18.53], [6.794, 8.671, 22.327], [10.294, 3.423, 22.33], [8.085, 5.851, 14.338], [6.901, 8.529, 20.227], [8.639, 0.635, 19.089], [6.796, 7.42, 23.911], [1.473, 7.296, 20.589], [6.451, 8.606, 15.035], [5.041, 3.466, 24.284], [8.541, 3.468, 24.286], [1.644, 4.54, 20.661], [6.795, 0.698, 22.524], [7.456, 2.329, 15.461], [8.547, 6.275, 24.336], [5.045, -0.415, 22.811], [10.4, 7.074, 18.625], [1.46, 2.095, 20.285], [3.294, 3.422, 22.326], [3.381, 2.978, 20.203], [6.852, 3.286, 20.249], [1.544, -0.414, 22.809], [5.022, 4.517, 20.582], [5.044, 4.836, 22.812], [5.044, 8.716, 24.284], [8.543, -0.413, 22.811], [6.794, 3.421, 22.328], [4.383, 10.007, 17.178], [3.075, 8.563, 20.236], [1.543, 8.716, 24.282], [7.113, 1.946, 18.393], [8.512, 4.643, 20.628], [3.295, 8.67, 22.327], [10.295, 2.172, 23.912], [1.535, 5.876, 19.091], [1.544, 4.836, 22.812], [1.544, 6.275, 24.336], [6.997, 9.872, 18.701], [3.104, 5.56, 14.721], [5.06, 1.854, 17.082], [4.677, 0.138, 14.504], [3.234, 8.059, 16.77], [10.339, 4.657, 18.796], [7.935, 7.45, 15.408], [6.683, 3.192, 16.864], [2.556, 7.021, 13.573], [9.451, 8.447, 15.302], [6.39, 6.858, 19.387], [0.429, 9.877, 14.858], [3.48, 2.736, 15.245], [2.123, 1.332, 17.082], [1.273, 3.779, 16.25], [9.958, 0.426, 15.987], [1.366, 7.752, 14.701], [7.967, 6.838, 17.106], [2.264, 6.063, 17.147], [2.287, 9.138, 18.455], [3.006, 4.375, 16.244], [5.163, 4.421, 16.615], [3.554, 6.841, 19.313], [3.621, 0.994, 15.992], [4.926, 7.006, 17.026], [10.411, 9.321, 13.02], [9.858, 2.759, 15.909], [8.038, 8.099, 12.905]]}, "run_times": ["melt and quench of 2 cells with the learned potential PET-MAD, 64 runs (171 atoms): 2,213 to 5,624 s each on 4 vCPUs (AMD EPYC, Intel Xeon).", "r²SCAN relaxation, 128 runs (171 atoms): 453 to 12,162 s each on 16 vCPUs (AMD EPYC, Intel Xeon).", "HSE06 single point, 4 runs (171 atoms): 829 to 1,451 s each on 16 vCPUs (Intel Xeon)."]}